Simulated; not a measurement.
{"series": "Guests making the same hops into vacancies of amorphous W₂C, in which only the guest changes", "guest": "Hf", "host": "amorphous W₂C", "what": "One Hf atom on a site of W, hopping into a vacancy of that site's element beside it. A real glass needn't diffuse by vacancies, which can close up, above all when it's warm.", "method": "Plane-wave PAW DFT in our DFT code, in neutral cells at the host's own lattice, with a Gaussian smearing of 0.1 eV and no vibrational terms. r²SCAN relaxed the atoms to about 0.025 eV/Å, and ran climbing-image elastic bands to 0.06, at the one k-point (¼, ¼, ¼) and without the program's default test that a top has only one unstable direction. Its energies are single points with a search for lower electronic states, on a shifted 2×2×2 mesh, with a smooth cutoff centred on 510 eV, and are extrapolated to no smearing. PBEsol and RPBE have the same structures, scaled to the host's volume in that functional, with no relaxation or search of their own, so a very low barrier can come out negative. They start from r²SCAN's state, or for a foreign guest from V to Ni afresh, with a moment on it.", "search": "The learned potential PET-MAD-S 1.6 tried 24 random vacancies, each with up to three of its nearest like atoms. 24 stayed open at both ends of a hop with a barrier, and each took its easiest such hop. r²SCAN ran 12 of them for the host's own atom, and these are among those that it confirmed. So they aren't a fair sample of all its sites, and probably favour that atom over a guest. A guest starts from that atom's band. The potential also relaxed three bowed paths for it, and r²SCAN ran the lowest that went another way, if that was about as low. Other neighbours' hops, and the vacancy's way back round the guest, weren't tried.", "definitions": "The substitution energy is that of exchanging a host atom for the guest, with both elements as reservoirs. It and the binding count from any lower state to which the host relaxed once its atom was put back (host_settled_by_eV). A vacancy's formation energy is against its own element too. The binding is positive where the guest makes the vacancy cheaper to form. The barrier is the path's top over its start. The activation over the host's own atom is the guest's barrier, less that atom's on the same hop and less the binding. An element's reference is its crystal, relaxed in each functional: hexagonal close-packed Hf; body-centred cubic W. A rate is (kT/h) exp(−barrier/kT), with that prefactor assumed, for a guest that is already at the start. It ignores the hop back, and so is no rate of diffusion. Neighbours lie within 0.45 Å of the sum of the two covalent radii. Charges and volumes are Bader's, and are null where the program warned of unstable basins at or beside the guest, and for Be, whose charges proved erratic. Moments are Hirshfeld's, and in a host that is otherwise no magnet a small one on the cell alone may be an artefact. atoms_near lists those within 3.6 Å of the guest, by their x, y and z from it in Å. band is at the one k-point, and gives each image's distance of the guest from its start in Å, and its energy in eV. Of the other bands, an unfinished one was usually stopped as too high, so its top is no saddle, and one to no well ends under 0.05 eV below its top. band's_warnings are the program's own codes. estimated_change_at_a_relaxed_volume_eV comes from the pressures and the bulk modulus, and isn't included in any value.", "lab_check": "This sort of host hasn't been checked. In metallic glasses, changes between guests in the main method's mean activation over the host's own atom missed those in measured activation energies of diffusion by 105% of their size.", "known_errors": "Sites differ, and one guest's barriers in one host scatter by a median 60% of their mean. A missed path leaves a barrier too high. Twice as many bowed paths from another seed moved 48 barriers by a mean of 0.000 eV (0.0% of their mean size). Going from the one k-point to the mesh moved 1309 barriers of voids and vacancies by a mean of 0.05 eV (5% of their mean size), and a 3×3×3 mesh then moved 16 voids' barriers by a mean of 0.02 eV (1% of their mean size). VASP's r²SCAN, on the same structures, differed from 23 barriers by a mean of 0.005 eV (0.5% of their mean size). The test of a top's order left 13 voids' barriers unchanged, 12 of them in metallic glasses. Three more, in trial cells of nitrides, gave no comparison, as the repeat found a lower start. No larger cell was tried.", "the_host": {"cells": "3 periodic cells with no surface, chosen from four or five for a low energy and no strong Bragg peak, though so small a cell can be partly ordered or demixed. Learned potentials quenched them from the melt (NEP89, under 1 GPa, at about 200 and 800 K/ps). The learned PET-MAD-S 1.6 annealed each briefly and kept whichever of 510 or more local disturbances, swaps of unlike atoms among them, lowered it, and r²SCAN relaxed it to about zero stress. Such a glass can still settle further, and a deposited film can be more porous, less pure or crystalline.", "atoms_in_a_cell": {"C": 36, "W": 72}, "in_r²SCAN_without_spin": {"density_g_cm3": 16.52, "one_cell's_rough_bulk_modulus_GPa": 310, "states_at_the_Fermi_level_per_eV_and_atom": 0.44, "mean_Bader_charges_e": {"C": -1.6, "W": 0.8}}}, "over_the_hops": {"on_W_sites": {"substitution_energy_eV": {"count": 4, "mean": {"r²SCAN": -1.3, "PBEsol": -1.15, "RPBE": -1.08}, "r²SCAN's_range": [-1.99, -0.85], "r²SCAN's_standard_error": 0.26, "methods'_agreement_beyond_0.05_eV": {"on_each_member's_sign": {"agree": 4, "disagree": 0}, "on_each_pair's_order": {"agree": 6, "disagree": 0}}}, "binding_to_the_vacancy_eV": {"count": 3, "mean": {"r²SCAN": 0.18, "PBEsol": 0.19, "RPBE": 0.19}, "r²SCAN's_range": [0.03, 0.33], "r²SCAN's_standard_error": 0.09, "methods'_agreement_beyond_0.05_eV": {"on_each_member's_sign": {"agree": 2, "disagree": 0, "too_close_to_tell": 1}, "on_each_pair's_order": {"agree": 3, "disagree": 0}}}, "barrier_eV": {"count": 3, "mean": {"r²SCAN": 0.43, "PBEsol": 0.46, "RPBE": 0.43}, "r²SCAN's_range": [0.41, 0.45], "r²SCAN's_standard_error": 0.01, "methods'_agreement_beyond_0.05_eV": {"on_each_member's_sign": {"agree": 3, "disagree": 0}, "on_each_pair's_order": {"agree": 0, "disagree": 0, "too_close_to_tell": 3}}}, "activation_over_the_host's_own_atom_eV": {"count": 3, "mean": {"r²SCAN": -0.75, "PBEsol": -0.66, "RPBE": -0.72}, "r²SCAN's_range": [-0.89, -0.55], "r²SCAN's_standard_error": 0.1, "methods'_agreement_beyond_0.05_eV": {"on_each_member's_sign": {"agree": 3, "disagree": 0}, "on_each_pair's_order": {"agree": 2, "disagree": 0, "too_close_to_tell": 1}}}}}, "hops": [{"hop": 1, "cell": 2, "between_sites_of": "W", "barrier_eV": {"r²SCAN": 0.45, "PBEsol": 0.44, "RPBE": 0.45}, "end_over_start_eV": {"r²SCAN": -0.62, "PBEsol": -0.63, "RPBE": -0.56}, "substitution_energy_eV": {"r²SCAN": -1.99, "PBEsol": -1.79, "RPBE": -1.76}, "binding_to_the_vacancy_eV": {"r²SCAN": 0.03, "PBEsol": 0.03, "RPBE": 0.03}, "activation_over_the_host's_own_atom_eV": {"r²SCAN": -0.89, "PBEsol": -0.83, "RPBE": -0.84}, "barrier_of_the_host's_own_atom_eV": {"r²SCAN": 1.32, "PBEsol": 1.24, "RPBE": 1.26}, "vacancy's_formation_energy_with_no_guest_eV": {"r²SCAN": 1.78, "PBEsol": 2.27, "RPBE": 1.76}, "log10_of_the_hop's_rate_per_s": {"100 °C": {"r²SCAN": 6.8, "PBEsol": 7.0, "RPBE": 6.8, "spread": 0.2}, "400 °C": {"r²SCAN": 9.8, "PBEsol": 9.9, "RPBE": 9.8, "spread": 0.1}}, "in_r²SCAN": {"with_no_vacancy": {"distance_from_the_site_Å": 0.3, "neighbours": {"C": {"count": 4, "shortest_Å": 2.3, "mean_Å": 2.36}, "W": {"count": 12, "shortest_Å": 2.87, "mean_Å": 3.12}}, "charge_e": 1.75, "volume_Å³": 12.5, "moment_μB": 0.0}, "at_the_start": {"neighbours": {"C": {"count": 4, "shortest_Å": 2.19, "mean_Å": 2.29}, "W": {"count": 13, "shortest_Å": 2.92, "mean_Å": 3.26}}, "charge_e": 1.86, "volume_Å³": 12.8, "moment_μB": 0.0, "atoms_near": "C -0.94 -1.82 0.77; C -0.93 2.04 -0.20; C 2.01 -1.13 -0.36; C 0.07 -0.13 -2.38; W 2.04 0.87 -1.90; W 1.01 2.77 0.07; W 0.95 -2.65 0.89; W -0.57 1.80 -2.32; W -2.80 1.19 -0.65; W 1.23 -1.87 -2.18; W -2.88 -1.18 0.52; W -2.16 -0.83 -2.36; W 3.23 0.53 0.49; W -1.19 -1.85 2.77; W -1.22 -3.24 -0.77; C 2.58 -0.02 2.51"}, "at_the_top": {"neighbours": {"C": {"count": 4, "shortest_Å": 2.23, "mean_Å": 2.49}, "W": {"count": 11, "shortest_Å": 2.84, "mean_Å": 3.22}}, "charge_e": 1.85, "volume_Å³": 13.5, "moment_μB": 0.0, "atoms_near": "C -0.80 1.74 -1.15; C -0.80 -2.08 -0.29; C 0.01 1.14 2.36; W 1.28 2.35 -0.96; C 2.07 -1.44 -1.39; W 0.91 -0.87 2.72; W 2.07 1.49 1.60; W -1.07 -2.30 1.76; W 1.06 -2.92 -0.13; C 2.73 -0.44 1.52; W -2.75 -1.56 -0.48; W -2.65 0.82 -1.69; W 3.37 0.09 -0.50; W 2.03 0.35 -2.83; W -0.41 1.34 -3.22; W -0.04 3.27 1.38"}, "moving_most_across_the_top": "the guest", "at_the_end": {"neighbours": {"C": {"count": 4, "shortest_Å": 2.24, "mean_Å": 2.39}, "W": {"count": 12, "shortest_Å": 2.98, "mean_Å": 3.16}}, "charge_e": 1.79, "volume_Å³": 13.1, "moment_μB": 0.0}, "jump_Å": 2.37, "neighbours_left_behind": 9, "other_atoms_that_moved_over_1_Å": [], "band": [[0.0, 0.0], [0.3, 0.13], [0.5, 0.23], [0.8, 0.41], [1.1, 0.49], [1.2, 0.46], [1.5, 0.23], [1.7, 0.01], [1.9, -0.22], [2.2, -0.55], [2.4, -0.67]], "moved_with_spin": false, "rise_in_the_cell's_pressure_from_start_to_top_GPa": -0.72, "estimated_change_at_a_relaxed_volume_eV": {"barrier": 0.0}}}, {"hop": 2, "cell": 2, "between_sites_of": "W", "barrier_eV": {"r²SCAN": 0.41, "PBEsol": 0.44, "RPBE": 0.41}, "end_over_start_eV": {"r²SCAN": 0.23, "PBEsol": 0.21, "RPBE": 0.23}, "substitution_energy_eV": {"r²SCAN": -0.85, "PBEsol": -0.71, "RPBE": -0.64}, "binding_to_the_vacancy_eV": {"r²SCAN": 0.19, "PBEsol": 0.2, "RPBE": 0.24}, "activation_over_the_host's_own_atom_eV": {"r²SCAN": -0.8, "PBEsol": -0.7, "RPBE": -0.79}, "barrier_of_the_host's_own_atom_eV": {"r²SCAN": 1.02, "PBEsol": 0.95, "RPBE": 0.97}, "vacancy's_formation_energy_with_no_guest_eV": {"r²SCAN": -0.14, "PBEsol": 0.26, "RPBE": -0.09}, "log10_of_the_hop's_rate_per_s": {"100 °C": {"r²SCAN": 7.3, "PBEsol": 6.9, "RPBE": 7.3, "spread": 0.4}, "400 °C": {"r²SCAN": 10.1, "PBEsol": 9.8, "RPBE": 10.0, "spread": 0.3}}, "in_r²SCAN": {"with_no_vacancy": {"distance_from_the_site_Å": 0.0, "neighbours": {"C": {"count": 4, "shortest_Å": 2.32, "mean_Å": 2.42}, "W": {"count": 10, "shortest_Å": 2.62, "mean_Å": 2.86}}, "charge_e": 1.41, "volume_Å³": 11.6, "moment_μB": 0.0}, "at_the_start": {"neighbours": {"C": {"count": 4, "shortest_Å": 2.29, "mean_Å": 2.34}, "W": {"count": 10, "shortest_Å": 2.66, "mean_Å": 3.04}}, "charge_e": 1.65, "volume_Å³": 12.1, "moment_μB": 0.0, "atoms_near": "C 2.18 0.64 0.32; C -0.36 -1.65 1.63; C -2.16 -0.75 -0.56; C 0.75 -0.75 -2.13; W 1.20 -0.11 2.38; W 1.80 1.07 -1.83; W -1.19 0.05 -2.56; W -1.13 -2.71 -0.12; W -2.34 -0.79 1.65; W -2.69 1.24 -0.34; W -0.49 2.90 -0.96; W -1.10 2.12 1.98; W 1.75 2.74 0.71"}, "at_the_top": {"neighbours": {"C": {"count": 4, "shortest_Å": 2.12, "mean_Å": 2.29}, "W": {"count": 10, "shortest_Å": 2.74, "mean_Å": 3.12}}, "charge_e": 1.81, "volume_Å³": 12.2, "moment_μB": 0.0, "atoms_near": "C 0.25 0.30 -2.08; C 1.53 1.63 0.57; C -0.71 -0.72 2.10; C -2.34 0.49 -0.26; W -1.45 -2.30 0.33; W 0.52 1.08 2.53; W 1.27 2.10 -1.57; W -1.70 1.07 -2.19; W -2.50 0.25 1.78; W 0.85 -2.25 1.97; W -0.62 -1.68 -2.60; W 2.16 -0.75 -2.33; W 1.36 -2.98 -1.06"}, "moving_most_across_the_top": "C, 2.4 Å from the guest", "at_the_end": {"neighbours": {"C": {"count": 3, "shortest_Å": 2.19, "mean_Å": 2.25}, "W": {"count": 11, "shortest_Å": 2.8, "mean_Å": 3.11}}, "charge_e": 1.65, "volume_Å³": 12.5, "moment_μB": 0.0}, "jump_Å": 1.81, "neighbours_left_behind": 5, "other_atoms_that_moved_over_1_Å": [], "band": [[0.0, 0.0], [0.2, 0.1], [0.6, 0.18], [0.9, 0.29], [1.1, 0.41], [1.4, 0.36], [1.6, 0.37], [1.7, 0.4], [1.8, 0.3]], "moved_with_spin": false, "rise_in_the_cell's_pressure_from_start_to_top_GPa": -0.16, "estimated_change_at_a_relaxed_volume_eV": {"barrier": 0.0}}}, {"hop": 3, "cell": 3, "between_sites_of": "W", "no_barrier": "From both sites the guest relaxed to within 1 Å of one place, so it makes no hop between them.", "no_binding": "The guest's places with and without the vacancy are 1.8 Å apart, so the difference between two sites might count as binding.", "doubts": ["At the start, the guest lies over 1 Å from its place in the hop of the host's own atom."], "substitution_energy_eV": {"r²SCAN": -0.92, "PBEsol": -0.85, "RPBE": -0.75}, "barrier_of_the_host's_own_atom_eV": {"r²SCAN": 0.36, "PBEsol": 0.34, "RPBE": 0.36}, "vacancy's_formation_energy_with_no_guest_eV": {"r²SCAN": 1.84, "PBEsol": 2.07, "RPBE": 1.82}, "in_r²SCAN": {"with_no_vacancy": {"distance_from_the_site_Å": 0.2, "neighbours": {"C": {"count": 2, "shortest_Å": 2.25, "mean_Å": 2.26}, "W": {"count": 12, "shortest_Å": 2.6, "mean_Å": 3.13}}, "charge_e": 1.51, "volume_Å³": 13.1, "moment_μB": 0.0}, "at_the_start": {"neighbours": {"C": {"count": 2, "shortest_Å": 2.26, "mean_Å": 2.32}, "W": {"count": 13, "shortest_Å": 3.01, "mean_Å": 3.27}}, "charge_e": 1.72, "volume_Å³": 14.7, "moment_μB": 0.0, "atoms_near": "C -1.73 1.41 0.40; C 2.07 0.38 1.10; W -2.06 0.34 2.16; W 2.90 0.45 -0.83; W 1.26 2.19 -1.79; W 2.25 -1.70 1.29; C 0.02 -1.32 -2.84; W -3.15 0.05 -0.53; W -1.59 2.40 -1.43; W -0.24 -1.58 2.81; W -1.25 0.37 -3.03; W -0.55 3.04 1.18; W -2.17 -2.38 0.81; W 2.05 2.46 0.99; C 1.68 -3.07 -0.30; W 1.67 0.57 3.14"}}}, {"hop": 4, "cell": 3, "between_sites_of": "W", "barrier_eV": {"r²SCAN": 0.44, "PBEsol": 0.49, "RPBE": 0.43}, "end_over_start_eV": {"r²SCAN": 0.27, "PBEsol": 0.34, "RPBE": 0.25}, "substitution_energy_eV": {"r²SCAN": -1.44, "PBEsol": -1.25, "RPBE": -1.18}, "binding_to_the_vacancy_eV": {"r²SCAN": 0.33, "PBEsol": 0.34, "RPBE": 0.31}, "activation_over_the_host's_own_atom_eV": {"r²SCAN": -0.55, "PBEsol": -0.45, "RPBE": -0.53}, "barrier_of_the_host's_own_atom_eV": {"r²SCAN": 0.66, "PBEsol": 0.6, "RPBE": 0.65}, "vacancy's_formation_energy_with_no_guest_eV": {"r²SCAN": 0.94, "PBEsol": 1.28, "RPBE": 0.91}, "log10_of_the_hop's_rate_per_s": {"100 °C": {"r²SCAN": 6.9, "PBEsol": 6.3, "RPBE": 7.0, "spread": 0.7}, "400 °C": {"r²SCAN": 9.8, "PBEsol": 9.5, "RPBE": 9.9, "spread": 0.4}}, "in_r²SCAN": {"with_no_vacancy": {"distance_from_the_site_Å": 0.1, "neighbours": {"C": {"count": 3, "shortest_Å": 2.22, "mean_Å": 2.26}, "W": {"count": 13, "shortest_Å": 2.74, "mean_Å": 3.08}}, "charge_e": 1.65, "volume_Å³": 11.8, "moment_μB": 0.0}, "at_the_start": {"neighbours": {"C": {"count": 3, "shortest_Å": 2.19, "mean_Å": 2.26}, "W": {"count": 12, "shortest_Å": 2.72, "mean_Å": 3.14}}, "charge_e": 1.74, "volume_Å³": 12.4, "moment_μB": 0.0, "atoms_near": "C -1.21 -0.95 1.56; C 0.56 1.97 -0.99; C 2.24 -0.48 0.34; W -0.93 -2.56 0.01; W 0.07 2.73 0.95; W -1.89 -0.70 -2.17; W 0.87 0.78 -2.74; W 2.51 1.66 -0.10; W 2.02 0.15 2.31; C -2.73 0.88 -1.15; W 1.72 -2.48 0.73; W -0.66 0.56 2.98; W -1.35 2.26 -1.97; W 2.80 -1.21 -1.53; W 0.12 -2.07 2.75"}, "at_the_top": {"neighbours": {"C": {"count": 3, "shortest_Å": 2.14, "mean_Å": 2.22}, "W": {"count": 11, "shortest_Å": 2.73, "mean_Å": 3.21}}, "charge_e": 1.72, "volume_Å³": 13.2, "moment_μB": 0.0, "atoms_near": "C -0.11 -1.47 1.56; C -1.82 0.43 -1.26; C 1.39 1.46 -1.04; W 1.10 2.31 0.95; W 0.03 -2.87 -0.12; W -0.50 1.86 -2.15; W -1.10 -1.19 -2.43; W 0.32 0.06 3.04; W -2.98 -1.11 -0.41; W 1.77 0.27 -2.75; C 3.13 -1.01 0.30; W -1.74 2.14 2.07; W 3.35 1.07 -0.18; C 0.24 2.19 2.84; C -2.09 -2.92 0.16"}, "moving_most_across_the_top": "the guest", "at_the_end": {"neighbours": {"C": {"count": 3, "shortest_Å": 2.15, "mean_Å": 2.29}, "W": {"count": 11, "shortest_Å": 2.75, "mean_Å": 3.18}}, "charge_e": 1.67, "volume_Å³": 13.2, "moment_μB": 0.0}, "jump_Å": 1.77, "neighbours_left_behind": 7, "other_atoms_that_moved_over_1_Å": [], "band": [[0.0, 0.0], [0.2, 0.04], [0.5, 0.18], [0.9, 0.38], [1.1, 0.42], [1.4, 0.32], [1.8, 0.21]], "moved_with_spin": false, "rise_in_the_cell's_pressure_from_start_to_top_GPa": 0.23, "estimated_change_at_a_relaxed_volume_eV": {"barrier": 0.0}}}], "run_times": ["r²SCAN relaxations and elastic bands in our DFT code, for a hop into a vacancy, 4 runs (107 atoms): 27 to 54 s each on one H200.", "searches for lower electronic states, and single points in r²SCAN, PBEsol and RPBE, in our DFT code, 7 runs (107 to 108 atoms): 27 to 97 s each on one H200.", "a search for paths on the learned potential PET-MAD-S 1.6, 4 runs (107 atoms): 51 to 755 s each on 4 vCPUs (AMD EPYC).", "r²SCAN relaxations and elastic bands in our DFT code, for a hop into a vacancy, 4 runs (107 atoms): 17 to 52 s each on one H100.", "searches for lower electronic states, and single points in r²SCAN, PBEsol and RPBE, in our DFT code, 8 runs (107 to 108 atoms): 31 to 86 s each on one H100.", "r²SCAN relaxations in our DFT code, of a guest on the host's site, 4 runs (108 atoms): 143 to 546 s each on 8 vCPUs (AMD EPYC, Intel Xeon).", "r²SCAN relaxation of an element's crystal in our DFT code, 2 runs (1 to 2 atoms): 9 to 15 s each on 8 vCPUs (AMD EPYC).", "PBEsol relaxation of an element's crystal in our DFT code, 2 runs (1 to 2 atoms): 7 to 10 s each on 8 vCPUs (AMD EPYC).", "RPBE relaxation of an element's crystal in our DFT code, 2 runs (1 to 2 atoms): 8 to 11 s each on 8 vCPUs (AMD EPYC)."]}